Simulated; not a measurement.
{"formula": "Bi2MnRhO8", "space_group": "Cmmm", "property": "magnetic ground state among collinear orders", "method": {"name": "r²SCAN", "program": "dft", "known_error": "On oxides and halides that come out as metals without a U in our tests, it told rightly whether a magnet has a net moment or is an antiferromagnet in 25 of 44, and gave moments to 32 of 38 that have no magnetic order. Its competing phases and elements may have used any of our builds. Put on one zero, their energies agreed within 0.13 meV per atom in nine of ten, but about one magnetic run in fifty ended in another state."}, "notes": ["The moments are spins alone, and a site's is that within a sphere whose radius is about 0.4 of its atom's shortest bond.", "The values with spin–orbit coupling rest on a further run, with no atom moved and the spins started along c. All the others leave it out.", "Plain r²SCAN's moments in the antiferromagnetic metals that we tested were about right where the measured ones are large, but 1 to 2 μB too high where those are about 2 μB or less. Plain r²SCAN also gives moments, small or large, to many metals that have no magnetic order.", "Without a U, r²SCAN can turn an insulating oxide or halide with moments into a metal."], "caution": "Some of these results are doubtful; see the notes after them.", "structure": {"cell": {"a": 6.71, "b": 6.684, "c": 6.482}, "sites": [["Bi", "4k", 0, 0, 0.248], ["Mn", "2b", 0.5, 0, 0], ["Rh", "2c", 0.5, 0, 0.5], ["O", "4g", 0.2128, 0, 0], ["O", "4h", 0.2046, 0, 0.5], ["O", "8n", 0, 0.323, 0.2383]], "relaxed_in": "r²SCAN", "starting_structure": "a calculated one from the Alexandria database"}, "values": {"magnetic_order": "antiferromagnetic", "kind_of_order_is_decided_in_this_method": true, "net_moment_μB_per_formula_unit": 0.0, "site_moments_μB": {"Mn": [2.72, -2.72]}, "with_spin_orbit": {"sizes_of_spin_moments_μB": {"Mn": 2.73}}, "without_it_on_the_same_k_points": {"sizes_of_spin_moments_μB": {"Mn": 2.73}}, "list_of_orders": [{"order": "the ground state's order (spins opposed in all of the Mn–Mn pairs at 4.73 Å and none at 6.49 Å)", "energy_meV_per_magnetic_atom": -26}, {"order": "spins opposed in all of the Mn–Mn pairs at 4.73 Å and all at 6.49 Å", "energy_meV_per_magnetic_atom": -12.9}, {"order": "spins opposed in none of the Mn–Mn pairs at 4.73 Å and all at 6.49 Å", "energy_meV_per_magnetic_atom": -1.2}, {"order": "parallel spins", "energy_meV_per_magnetic_atom": 0}]}, "ground_state": {"method": "r²SCAN", "program": "dft", "energy_above_hull_meV_per_atom": 169}, "notes_on_the_results": {"notes": ["By their coarse meshes of k-points, the list's energies can be several meV off.", "Spins are opposed in all of the Mn–Mn pairs at 4.74 Å and in none at 6.48 Å. The spins form alternating (100) layers, 3.4 Å apart.", "This is the lowest state found from 20 collinear starts. The list's distances and energies, per Mn, are from rougher runs with fewer k-points, on the structure relaxed from parallel spins. With the two compared states relaxed and with the full k-points, this state lies 18.0 meV per Mn below parallel spins. The list leaves out further states, from +4.2 up."]}}